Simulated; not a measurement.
{"formula": "CH6MnN10", "space_group": "P2_1/c", "property": "band gap and magnetic moments under pressure", "method": {"name": "r²SCAN+rVV10, from cells of slightly less and more volume with the shape and atoms relaxed, at 0 K", "program": "dft", "known_error": "In our tests of r²SCAN on nine mostly stiff crystals without moments, the gap's dE/d ln V was on average 1.0 eV from the measured one and its dE/dP 7 meV per GPa, though a soft crystal's error per GPa can be many times that, and those tests say nothing of a magnet's slopes."}, "notes": ["The remaining notes are on the crystal's structure and ground state.", "r²SCAN makes azides too stable beside N₂. So an azide can seem stable though the real one would release energy by giving off N₂.", "Without a U, the gap in r²SCAN+rVV10 of a compound with moments on an open d shell can be several times too narrow.", "r²SCAN+rVV10 can choose the wrong magnetic order, or give one to a crystal that really has none."], "caution": "The crystal's structure or ground state is in some doubt; see the notes after the results.", "values": {"gap_slope_with_pressure_meV_per_GPa": -109, "gap_slope_with_log_volume_eV": 2.09, "least_direct_gap_slope_with_log_volume_eV": 1.37, "log_moment_slope_with_log_volume": 0.01, "hydrostatic_bulk_modulus_GPa": 19.3}, "structure": {"cell": {"a": 8.789, "b": 7.275, "c": 12.279, "beta": 103.11}, "sites": [["Mn", "4e", 0.2286, 0.2438, 0.1775], ["C", "4e", 0.3045, 0.7146, 0.9491], ["N", "4e", 0.0205, 0.0894, 0.1918], ["N", "4e", 0.0266, 0.54, 0.2312], ["N", "4e", 0.0746, 0.0134, 0.655], ["N", "4e", 0.1626, 0.197, 0.0007], ["N", "4e", 0.1916, 0.7373, 0.5179], ["N", "4e", 0.23, 0.21, 0.9288], ["N", "4e", 0.2978, 0.2208, 0.857], ["N", "4e", 0.3673, 0.5049, 0.692], ["N", "4e", 0.4202, 0.0802, 0.6615], ["N", "4e", 0.4743, 0.543, 0.7651], ["H", "4e", 0.0975, 0.6687, 0.4706], ["H", "4e", 0.1495, 0.6491, 0.0522], ["H", "4e", 0.2454, 0.6532, 0.5835], ["H", "4e", 0.2476, 0.6243, 0.8815], ["H", "4e", 0.3424, 0.6595, 0.4152], ["H", "4e", 0.4041, 0.6459, 0.0019]], "relaxed_in": "r²SCAN+rVV10", "starting_structure": "a measured one from the Crystallography Open Database"}, "ground_state": {"method": "r²SCAN+rVV10", "program": "dft", "energy_above_hull_meV_per_atom": 301, "band_gap_eV": 2.68, "magnetic_order": "antiferromagnetic"}, "notes_on_the_results": {"notes": ["With 2% less and more volume (steps of 0.02 in ln V), and the shape and atoms relaxed, in the same magnetic order, the pressure changes by +0.40 and −0.37 GPa, which is a bulk modulus of 19.3 GPa. Each 1% of volume changes a by 0.26%, b by 0.50% and c by 0.20%, and the angles too.", "The r²SCAN+rVV10 gap changes by −42 meV when squeezed and by +41 meV when stretched, so dE/d ln V is 2.09 eV and dE/dP is −108.5 meV per GPa.", "The least direct gap changes by −27 meV when squeezed and by +28 meV when stretched, so its dE/d ln V is 1.37 eV and its dE/dP is −71.0 meV per GPa.", "The integral of the spin density's size, which is 0.28 μB per atom, changes by −0.03% when squeezed and by +0.02% when stretched, so d ln m/d ln V is 0.01.", "The remaining notes are on the crystal's structure and ground state.", "Its volume ends 7% smaller than in the measured structure from which it began."]}, "run_times": {"this_property": ["r²SCAN+rVV10 relaxation in a fixed cell, 9 runs (72 atoms, 60 k-points, spin-polarised): from 61 s (1 step) to 4.3 min (9 steps) on 16 vCPUs (AMD EPYC), summing to 22 min.", "r²SCAN+rVV10 single point with band energies, 3 runs (72 atoms, 60 k-points, bands at 32 k-points, spin-polarised): 62 to 68 s each on 16 vCPUs (AMD EPYC), summing to 3.3 min.", "Together these used 6.7 vCPU-hours."]}}